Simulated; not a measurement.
{"formula": "GdAuOS", "space_group": "P222_1", "property": "magnetic ground state among collinear orders", "method": {"name": "r²SCAN", "program": "dft", "known_error": "On compounds whose moments are Gd's in our tests, it told rightly whether a magnet has a net moment or is an antiferromagnet in 74 of 88, and gave a net moment to 14 of the 68 antiferromagnets. Its competing phases and elements may have used any of our builds. Put on one zero, their energies agreed within 0.13 meV per atom in nine of ten, but about one magnetic run in fifty ended in another state."}, "notes": ["The moments are spins alone, and a site's is that within a sphere whose radius is about 0.4 of its atom's shortest bond.", "A label such as Gd2 counts that element's sites, in the structure's order.", "The values with spin–orbit coupling rest on a further run, with no atom moved and the spins started along c. All the others leave it out.", "The gap in r²SCAN is typically 20 to 30% too narrow, by our tests."], "caution": "Some of these results are doubtful; see the notes after them.", "structure": {"cell": {"a": 5.689, "b": 10.81, "c": 5.686}, "sites": [["Gd", "2c", 0, 0.3987, 0.25], ["Gd", "2d", 0.5, 0.6015, 0.25], ["Au", "2a", 0.6886, 0, 0], ["Au", "2c", 0, 0.7806, 0.25], ["O", "2b", 0.2518, 0.5, 0], ["O", "2b", 0.7517, 0.5, 0], ["S", "4e", 0.2909, 0.2111, 0.4647]], "relaxed_in": "r²SCAN", "starting_structure": "a calculated one from the Open Quantum Materials Database"}, "values": {"magnetic_order": "antiferromagnetic", "kind_of_order_is_decided_in_this_method": true, "net_moment_μB_per_formula_unit": 0.0, "site_moments_μB": {"Gd2": [6.85, -6.85], "Gd1": [6.85, -6.85]}, "with_spin_orbit": {"sizes_of_spin_moments_μB": {"Gd": 6.83}}, "without_it_on_the_same_k_points": {"sizes_of_spin_moments_μB": {"Gd": 6.85}}, "list_of_orders": [{"order": "the ground state's order (spins opposed in all of the Gd1–Gd1 pairs at 3.59 Å, all of the Gd1–Gd2 pairs at 3.59 Å and all of the Gd2–Gd2 pairs at 9.07 Å)", "energy_meV_per_magnetic_atom": -5.1}, {"order": "spins opposed in all of the Gd1–Gd1 pairs at 3.59 Å, all of the Gd1–Gd2 pairs at 3.59 Å and none of the Gd2–Gd2 pairs at 9.07 Å", "energy_meV_per_magnetic_atom": -5.1}, {"order": "spins opposed in half of the Gd1–Gd1 pairs at 3.59 Å, all of the Gd1–Gd2 pairs at 3.59 Å and half of the Gd2–Gd2 pairs at 9.07 Å", "energy_meV_per_magnetic_atom": -4.5}, {"order": "parallel spins", "energy_meV_per_magnetic_atom": 0}]}, "ground_state": {"method": "r²SCAN", "program": "dft", "energy_above_hull_meV_per_atom": 84}, "notes_on_the_results": {"notes": ["By their coarse meshes of k-points, the list's energies can be several meV off.", "The crystal's relaxation began in space group P2_1 with 16 atoms in the primitive cell, and ended within 0.03 Å of the higher symmetry of space group P222_1.", "Spins are opposed in all of the Gd1–Gd1 pairs at 3.59 Å and in all of the Gd1–Gd2 pairs at 3.59 Å. The spins form alternating (010) layers, 2.2 to 8.6 Å apart.", "This is the lowest state found from 22 collinear starts. The list's distances and energies, per Gd, are from rougher runs with fewer k-points, on the structure relaxed from parallel spins. With the two compared states relaxed and with the full k-points, this state lies 5.1 meV per Gd below parallel spins. The list leaves out further states, from −4.4 up."]}}